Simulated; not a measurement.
{"material": "Pm-3m AuZn(110) on Pm-3m FeCo(110)", "family": "joints between two conductors", "design": {"substrate": "FeCo", "film": "AuZn", "fit": 1}, "method": "One abrupt interface between two stoichiometric slabs in vacuum, at 0 K, with the film strained to the substrate. Indices are on the axes of each space group's standard setting. Each crystal was relaxed beforehand in r²SCAN+rVV10 in VASP. The learned potential PET-MAD ranked its faces and endings, and with D3 chose the arrangement, and but for magnetic metals and some other magnets set the film's thinning and inner displacements and each slab's far face, which DFT holds as they are. r²SCAN+rVV10 in our DFT code (PAW, 480 eV, dipole correction) relaxed up to 6 Å on each side of the interface, and the same atoms of each slab alone, for up to three pairs of endings. The values are those of the pair with the highest work of separation less the cost of its two cuts, which is the potential's less what the bare slabs gain in DFT.", "check_against_measurements": {"summary": "The works were compared with published values for 30 pairs. The 6 pairs of solid elements, whose values rest on estimated surface energies, were 0.27 J/m² off (root mean square), but the 24 of a metal on a carbide, nitride or boride, mostly measured as liquid drops and then raised by 28% (the median by which the solid metals' calculated surface energies exceed their liquids' measured surface tensions), were 1.3 J/m² too high on average, and their differences hardly beat predicting none (1.15 against 1.26 J/m²). The work functions of 41 faces, nearly all of elements, were 0.31 eV off, and 0.11 eV too low on average. Works between other compounds, and the distance, are unchecked. About a fifth of the library was added after this comparison: most of its magnets, ordered alloys and semimetals, every crystal of over 24 atoms, and those with Pr, Nd or a noble gas.", "properties": {"work of separation": {"bar": "missed, with an error in a change of 1.18 J/m², against a bar of 0.45 and 1.44 for predicting no change", "least_change_taken_as_resolved": "1.45 J/m²"}, "contact potential": {"bar": "missed, with an error in a change of 0.41 eV, against a bar of 0.30 and 0.82 for predicting no change", "least_change_taken_as_resolved": "0.45 eV"}}}, "warnings": ["Nothing tests how far the two crystals would react in time, or whether this interface could be grown. Other faces, endings or oxygen contents can give very different values."], "substrate": {"formula": "FeCo", "space_group": "Pm-3m", "lattice_lengths_A": [2.828, 2.828, 2.828], "face": "(110)", "cells_in_the_ending": 1, "outer_planes_before_relaxing": "FeCo, FeCo at 2.0 Å", "on_the_relaxed_bare_face": "each element's outermost atom lies at a depth of 0.0 Å for Fe and 0.1 Å for Co", "bare_work_function_eV": 5.02}, "film": {"formula": "AuZn", "space_group": "Pm-3m", "lattice_lengths_A": [3.14, 3.14, 3.14], "face": "(110)", "cells_in_the_ending": 1, "outer_planes_before_relaxing": "AuZn, AuZn at 2.2 Å", "on_the_relaxed_bare_face": "each element's outermost atom lies at a depth of 0.0 Å for Zn and 0.1 Å for Au", "note": "The lattice lengths are the unstrained crystal's, and the bare levels the strained film's.", "bare_work_function_eV": 4.7}, "fit": "3 cells of AuZn(110) on 4 of FeCo(110), with [1-11] along [001], in 45.2 Å² and 84 atoms; the film is strained by +4.0% and +4.0% in the plane and −3.8% along its normal", "values": {"work_of_separation_J_per_m2": 3.49, "shortest_distance_across_A": 2.53, "contact_potential_eV": -0.32}, "standard_errors": {}, "definitions": {"work_of_separation_J_per_m2": "The energy to part the interface into two relaxed slabs, with the film still strained.", "shortest_distance_across_A": "The shortest distance between an atom of the substrate and one of the film.", "contact_potential_eV": "The film's work function less the substrate's, on the bare faces that join."}, "search": ["the learned potential PET-MAD, with D3's dispersion, relaxed 32 placings, and has a work of separation of 3.65 J/m² for this one", "FeCo ends, before relaxing and in one cell of its face, in FeCo, FeCo at 2.0 Å", "AuZn ends, before relaxing and in one cell of its face, in AuZn, AuZn at 2.2 Å", "the potential has no spin, and was given Cr in place of Fe and Ni in place of Co", "in the search, ferromagnetic FeCo kept its bulk's structure throughout"], "other_endings": [], "bonding": "shortest distance across 2.53 Å (Zn–Co, the film's atom first); contacts within 1.17 times their covalent radii and 0.7 Å of both atoms' shortest: Zn–Co 8.8 per nm² at 2.53–2.54 Å, Zn–Fe 13.3 per nm² at 2.57–2.83 Å, Au–Fe 13.3 per nm² at 2.62–2.94 Å, Au–Co 8.8 per nm² at 2.67–2.73 Å", "structure": {"cell_A": [[5.656, 0.0, 0.0], [0.0, 7.999, 0.0], [0.0, 0.0, 35.84]], "symbols": "Fe Co Fe Co Fe Co Fe Co Fe Co Fe Co Fe Co Fe Co Fe Co Fe Co Fe Co Fe Co Fe Co Fe Co Fe Co Fe Co Fe Co Fe Co Fe Co Fe Co Fe Co Fe Co Fe Co Fe Co Au Zn Au Zn Au Zn Au Zn Au Zn Au Zn Au Zn Au Zn Au Zn Au Zn Au Zn Au Zn Au Zn Au Zn Au Zn Au Zn Au Zn Au Zn", "substrate_atoms": 48, "positions_from_the_learned_potential_A": [[0.0, 2.0, 6.54], [1.41, 0.0, 6.54], [0.0, 0.0, 8.54], [1.41, 2.0, 8.54], [0.0, 2.0, 10.54], [1.41, 0.0, 10.54], [0.0, 0.0, 12.54], [1.41, 2.0, 12.54], [0.0, 2.0, 14.54], [1.41, 0.0, 14.54], [0.0, 0.0, 16.54], [1.41, 2.0, 16.54], [0.0, 6.0, 6.54], [1.41, 4.0, 6.54], [0.0, 4.0, 8.54], [1.41, 6.0, 8.54], [0.0, 6.0, 10.54], [1.41, 4.0, 10.54], [0.0, 4.0, 12.54], [1.41, 6.0, 12.54], [0.0, 6.0, 14.54], [1.41, 4.0, 14.54], [0.0, 4.0, 16.54], [1.41, 6.0, 16.54], [2.83, 2.0, 6.54], [4.24, 0.0, 6.54], [2.83, 0.0, 8.54], [4.24, 2.0, 8.54], [2.83, 2.0, 10.54], [4.24, 0.0, 10.54], [2.83, 0.0, 12.54], [4.24, 2.0, 12.54], [2.83, 2.0, 14.54], [4.24, 0.0, 14.54], [2.83, 0.0, 16.54], [4.24, 2.0, 16.54], [2.83, 6.0, 6.54], [4.24, 4.0, 6.54], [2.83, 4.0, 8.54], [4.24, 6.0, 8.54], [2.83, 6.0, 10.54], [4.24, 4.0, 10.54], [2.83, 4.0, 12.54], [4.24, 6.0, 12.54], [2.83, 6.0, 14.54], [4.24, 4.0, 14.54], [2.83, 4.0, 16.54], [4.24, 6.0, 16.54], [0.24, 5.82, 29.23], [4.96, 0.5, 29.3], [4.02, 7.16, 27.12], [1.18, 7.16, 27.16], [0.24, 5.83, 25.03], [4.95, 0.5, 25.03], [3.93, 7.21, 22.91], [1.09, 7.25, 22.9], [5.65, 6.02, 20.79], [4.69, 0.79, 20.89], [4.14, 7.42, 18.77], [1.33, 7.32, 18.67], [2.13, 0.49, 29.23], [1.19, 3.16, 29.3], [0.25, 1.83, 27.12], [3.07, 1.83, 27.16], [2.13, 0.5, 25.03], [1.18, 3.16, 25.03], [0.17, 1.88, 23.0], [2.98, 1.92, 22.94], [1.88, 0.75, 20.8], [0.73, 3.34, 20.9], [5.65, 2.01, 18.74], [2.82, 1.98, 18.58], [4.01, 3.16, 29.23], [3.07, 5.83, 29.3], [2.13, 4.5, 27.12], [4.95, 4.5, 27.16], [4.01, 3.16, 25.03], [3.07, 5.83, 25.03], [1.97, 4.63, 22.9], [4.78, 4.56, 22.89], [3.55, 3.33, 20.77], [2.81, 6.05, 20.73], [1.54, 4.6, 18.77], [4.34, 4.7, 18.67]], "relaxed_positions_A": [[0.0, 2.0, 6.54], [1.41, 0.0, 6.54], [0.0, 0.0, 8.54], [1.41, 2.0, 8.54], [0.0, 2.0, 10.54], [1.41, 0.0, 10.54], [-0.0, -0.0, 12.54], [1.41, 2.0, 12.53], [-0.0, 2.0, 14.53], [1.41, 0.0, 14.53], [-0.01, 0.0, 16.56], [1.41, 2.0, 16.45], [0.0, 6.0, 6.54], [1.41, 4.0, 6.54], [0.0, 4.0, 8.54], [1.41, 6.0, 8.54], [0.0, 6.0, 10.54], [1.41, 4.0, 10.54], [0.0, 4.0, 12.54], [1.41, 6.0, 12.54], [-0.0, 6.0, 14.55], [1.42, 4.0, 14.54], [0.01, 4.0, 16.57], [1.41, 6.01, 16.46], [2.83, 2.0, 6.54], [4.24, 0.0, 6.54], [2.83, 0.0, 8.54], [4.24, 2.0, 8.54], [2.83, 2.0, 10.54], [4.24, 0.0, 10.54], [2.83, -0.0, 12.54], [4.24, 2.0, 12.53], [2.83, 2.0, 14.53], [4.24, 0.0, 14.54], [2.79, 0.0, 16.55], [4.24, 2.0, 16.45], [2.83, 6.0, 6.54], [4.24, 4.0, 6.54], [2.83, 4.0, 8.54], [4.24, 6.0, 8.54], [2.83, 6.0, 10.54], [4.24, 4.0, 10.54], [2.83, 4.0, 12.54], [4.24, 6.0, 12.54], [2.83, 6.0, 14.55], [4.25, 4.0, 14.53], [2.86, 4.0, 16.56], [4.24, 5.99, 16.46], [0.26, 5.81, 29.27], [4.97, 0.48, 29.34], [4.03, 7.15, 27.17], [1.19, 7.15, 27.2], [0.26, 5.82, 25.08], [4.97, 0.48, 25.08], [3.93, 7.18, 22.92], [1.1, 7.24, 22.9], [5.65, 6.04, 20.76], [4.7, 0.79, 20.91], [4.11, 7.47, 18.75], [1.3, 7.28, 18.66], [2.14, 0.48, 29.27], [1.2, 3.15, 29.34], [0.26, 1.82, 27.17], [3.08, 1.82, 27.2], [2.14, 0.48, 25.08], [1.2, 3.15, 25.08], [0.21, 1.86, 23.02], [3.01, 1.9, 22.94], [1.88, 0.73, 20.76], [0.71, 3.33, 20.91], [5.65, 2.01, 18.71], [2.82, 1.98, 18.55], [4.03, 3.15, 29.27], [3.09, 5.82, 29.34], [2.15, 4.49, 27.17], [4.97, 4.48, 27.2], [4.03, 3.15, 25.08], [3.08, 5.82, 25.08], [1.98, 4.64, 22.91], [4.79, 4.54, 22.88], [3.54, 3.35, 20.75], [2.81, 6.06, 20.69], [1.56, 4.54, 18.76], [4.37, 4.73, 18.67]], "largest_force_eV_per_A": 0.068}, "run_times": ["structure search with the learned potential PET-MAD and D3 (84 atoms): 110 s on 16 vCPUs (AMD EPYC).", "r²SCAN+rVV10 relaxation of a slab in our DFT code, 3 runs (36 to 84 atoms): 70 to 917 s each on 16 vCPUs (AMD EPYC, Intel Xeon).", "r²SCAN+rVV10 single point of a slab in our DFT code, 3 runs (36 to 84 atoms): 44 to 556 s each on 16 vCPUs (AMD EPYC)."]}